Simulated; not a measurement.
{"material": "amorphous Al₅₀Si₂₄Zr₁₄Hf₁₂ oxynitride with 9% N", "nominal_atomic_percent": {"Al": 18.69, "Hf": 4.49, "N": 5.64, "O": 56.98, "Si": 8.97, "Zr": 5.23}, "how_its_cells_were_made": "The learned potential PET-MAD-S 1.6 cooled 6 melts of about 100 atoms (starting temperature 3600 to 4000 K) at 80 to 89 K/ps, with its pressure corrected to DFT's, to 45% of their starting temperature, and then to 300 K in a few ps. VASP, in r²SCAN+rVV10 without spin, then relaxed each glass's atoms and volume at 0 K. Springs kept the hot anions from pairing. So fast a quench leaves more disorder than a real glass has, and the composition may really crystallise or unmix.", "cell": "Number 1 of 6. One cell's values scatter about the glass's.", "atoms_in_the_cell": {"Al": 18, "Hf": 5, "N": 6, "O": 56, "Si": 9, "Zr": 5}, "structure": {"method": "A learned potential's quench, last relaxed in r²SCAN+rVV10 by our DFT code.", "cubic_cell_side_angstrom": 10.709, "positions_angstrom": {"Al": [[9.96, 8.92, 6.07], [7.05, 1.1, 2.35], [7.28, 6.38, 2.82], [8.17, 2.83, 10.67], [5.41, 3.69, 9.25], [3.77, 9.0, 2.91], [0.98, 1.99, 9.0], [0.32, 2.67, 5.27], [10.46, 2.31, 2.32], [1.7, 9.81, 7.77], [1.8, 0.53, 2.02], [7.52, 5.62, 9.06], [2.61, 0.23, 5.08], [7.4, 8.38, 7.68], [7.92, 6.17, 5.92], [5.39, 6.89, 8.32], [4.91, 1.57, 3.56], [5.72, 3.79, 1.75]], "Hf": [[1.47, 6.37, 1.8], [10.22, 4.67, 7.27], [2.88, 3.39, 0.96], [3.62, 1.0, 9.14], [10.39, 4.77, 10.47]], "N": [[2.5, 9.47, 6.09], [1.67, 4.95, 0.21], [9.86, 3.12, 3.87], [5.97, 7.54, 6.71], [5.44, 0.2, 2.42], [5.39, 0.32, 10.17]], "O": [[8.38, 5.38, 7.56], [9.36, 8.75, 10.59], [0.47, 5.45, 3.23], [6.28, 9.82, 5.31], [1.43, 9.82, 1.08], [9.78, 3.02, 0.84], [4.41, 2.91, 2.57], [1.95, 7.58, 0.11], [1.52, 1.53, 5.05], [2.83, 10.47, 3.34], [1.76, 7.74, 7.74], [0.26, 0.74, 9.9], [7.05, 2.65, 1.39], [9.65, 2.8, 6.45], [4.37, 0.96, 5.16], [4.81, 3.91, 0.21], [8.64, 7.84, 6.56], [4.02, 7.12, 9.28], [4.77, 2.38, 8.35], [2.9, 4.98, 7.71], [8.51, 5.21, 2.93], [3.3, 0.98, 0.82], [10.22, 6.54, 0.95], [6.75, 1.46, 6.49], [0.43, 7.79, 5.45], [2.7, 6.53, 5.55], [5.78, 5.41, 2.59], [7.74, 7.48, 1.57], [2.66, 9.73, 9.38], [3.78, 4.43, 5.08], [5.85, 5.21, 8.59], [10.6, 3.37, 8.84], [2.45, 2.58, 9.8], [6.66, 2.01, 3.87], [7.05, 7.33, 9.06], [10.58, 9.72, 7.61], [1.17, 4.2, 5.97], [8.3, 1.08, 10.06], [3.94, 9.21, 1.05], [8.31, 4.78, 10.36], [7.78, 10.01, 8.17], [2.8, 7.51, 2.87], [1.51, 2.34, 2.0], [7.05, 4.58, 5.47], [7.18, 7.19, 4.44], [9.57, 10.03, 4.76], [4.98, 10.66, 7.56], [0.11, 5.87, 8.78], [3.0, 5.04, 2.35], [8.4, 0.11, 2.45], [0.08, 0.55, 2.71], [7.01, 2.96, 9.3], [9.93, 8.65, 2.49], [4.85, 8.05, 4.02], [1.95, 0.94, 7.87], [9.53, 5.43, 5.33]], "Si": [[6.03, 8.2, 5.17], [2.66, 4.93, 6.13], [1.89, 7.91, 6.09], [2.47, 9.09, 0.15], [4.7, 0.07, 0.94], [5.58, 0.35, 6.13], [9.8, 4.85, 3.8], [9.66, 10.13, 3.16], [9.25, 7.86, 1.21]], "Zr": [[9.52, 10.28, 9.41], [2.26, 6.3, 9.15], [7.84, 2.87, 5.32], [6.64, 0.99, 8.75], [4.03, 5.92, 3.72]]}}, "density": {"method": "The volume that VASP's r²SCAN+rVV10 gave after the learned potential's quench.", "known_error": "It was 4% from the measured density (root mean square) in 45 oxide glasses and dense films.", "g_per_cm3": 4.15}, "thermal_conductivity": {"method": "Calculated by the harmonic theory of Allen and Feldman, in r²SCAN+rVV10 without spin, by our plane-wave PAW DFT code. That relaxed the cell's atoms again at its volume, to 0.003 eV/Å, and found its force constants by perturbation theory, at 500 eV and Γ. They were interpolated to 4×4×4 wavevectors, with the long-ranged forces of the Born charges. A mode's diffusivity sums its couplings to the others by the heat flux, and we gave that sum's delta function a Gaussian's standard deviation of 1.4 meV, which is four spacings of the lower half of the modes. The modes have Bose–Einstein statistics, and the structure is frozen at every temperature. Anharmonicity, the long free paths of sound waves, any electrons' heat and a film's interfaces are left out.", "known_error": "It usually reads low, and it failed its check on films. For about 55 bulk oxide glasses at room temperature, it gave a median 0.8 of the measured value, and 0.65 to 1.1 for eight in ten. About a quarter of those were measured as diffusivities, which we multiplied by our own heat capacities. For 19 oxide and nitride films the median was 0.8 too, but that range was 0.5 to 1.6, and it predicted the changes between one laboratory's films no better than assuming none. In–Zn and In–Ga–Zn oxides read 0.45 to 0.75, and no oxide of Hf or Zr could be checked. Other temperatures are nearly unchecked, and the cold values can be much lower still, as Si₃N₄'s was at 100 K.", "at_300_k_w_per_m_k": 0.866, "along_x_y_and_z_at_300_k_w_per_m_k": [0.858, 0.869, 0.871], "by_temperature_w_per_m_k": {"100 K": 0.377, "150 K": 0.554, "200 K": 0.689, "250 K": 0.79, "300 K": 0.866, "400 K": 0.966, "500 K": 1.03, "600 K": 1.06}}, "dielectric_response": {"method": "Perturbation theory in r²SCAN+rVV10 by our DFT code, on a shifted 2×2×2 mesh, with the ions' part from the harmonic modes at Γ. One soft mode can dominate that part in a cell.", "known_error": "These weren't themselves checked against measurements. In 356 oxide cells both constants were a median 2% above those of a method in VASP, whose static constant erred by about 25% against measured oxides. That one was 1.6 to 1.8 times too high for five of nine films with much La or Zr, and only 0.4 to 0.6 of the four highest measured constants, those of Nb₂O₅, SrTa₂O₆, LaLuO₃ and a bismuth borate.", "electronic_dielectric_constant": 3.2, "static_dielectric_constant": 9.14, "mean_born_charges_e": {"Al": 2.82, "Hf": 4.5, "N": -2.36, "O": -1.98, "Si": 3.31, "Zr": 4.44}}, "run_times": ["r²SCAN+rVV10 relaxation, perturbation theory with a field and Allen–Feldman sums in our DFT code (99 atoms): 488 s on 16 vCPUs (AMD EPYC)."]}